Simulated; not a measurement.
{"formula": "YMn6Sn4Ge2", "space_group": "P6/mmm", "property": "magnetic ground state among collinear orders", "method": {"name": "r²SCAN", "program": "dft", "known_error": "On metals of V to Ni other than oxides and halides in our tests, it told rightly whether a magnet has a net moment or is an antiferromagnet in 82 of 96, made strong magnets' net moments 14% too large on average, and gave moments to 13 of 22 that have no magnetic order. Its competing phases and elements may have used any of our builds. Put on one zero, their energies agreed within 0.13 meV per atom in nine of ten, but about one magnetic run in fifty ended in another state."}, "notes": ["The moments are spins alone, and a site's is that within a sphere whose radius is about 0.4 of its atom's shortest bond.", "A label such as Sn1 counts that element's sites, in the structure's order.", "The values with spin–orbit coupling rest on a further run, with no atom moved and the spins started along c. All the others leave it out.", "r²SCAN puts grey tin, the reference for Sn, about 0.1 eV per atom too far below white tin, the metal (against the real difference in Mehl et al., arXiv:2010.07168). So a metal's formation energy can be about 0.1 eV too high for each Sn atom, as our fit to measured intermetallics also finds, with a wide scatter. That changes its energy above the hull only where elemental Sn is a competing phase.", "Plain r²SCAN's moments in the antiferromagnetic metals that we tested were about right where the measured ones are large, but 1 to 2 μB too high where those are about 2 μB or less. Plain r²SCAN also gives moments, small or large, to many metals that have no magnetic order.", "r²SCAN's large moments on Mn made several metals' volumes over 5% too large in our tests."], "caution": "Some of these results are doubtful; see the notes after them.", "values": {"magnetic_order": "antiferromagnetic", "kind_of_order_is_decided_in_this_method": true, "net_moment_μB_per_formula_unit": 0.0, "site_moments_μB": {"Mn": [3.49, -3.49, 3.39, -3.39], "Sn1": [0.08, -0.08], "Ge": [0.03, -0.03]}, "with_spin_orbit": {"sizes_of_spin_moments_μB": {"Mn": {"from": 3.38, "to": 3.48}}}, "without_it_on_the_same_k_points": {"sizes_of_spin_moments_μB": {"Mn": 3.42}}, "list_of_orders": [{"order": "the ground state's order (spins opposed in 1/3 of the Mn–Mn pairs at 2.79 Å, 2/3 at 4.05 Å and 1/3 at 4.77 Å)", "energy_meV_per_magnetic_atom": -8.2}, {"order": "spins opposed in 1/3 of the Mn–Mn pairs at 2.79 Å, none at 4.05 Å and none at 4.77 Å", "energy_meV_per_magnetic_atom": -4.3}, {"order": "parallel spins", "energy_meV_per_magnetic_atom": 0}, {"order": "spins opposed in 1/3 of the Mn–Mn pairs at 2.79 Å, none at 4.05 Å and all at 4.77 Å", "energy_meV_per_magnetic_atom": 4.6}]}, "measured": ["Measured: saturation moment per atom 0.9846 μB (hexagonal, Ge on 2c, single crystal, 1.8 K, DC magnetization)."], "structure": {"cell": {"a": 5.525, "c": 8.8}, "sites": [["Y", "1a", 0, 0, 0], ["Mn", "6i", 0.5, 0, 0.2307], ["Sn", "2d", "1/3", "2/3", 0.5], ["Sn", "2e", 0, 0, 0.3377], ["Ge", "2c", "1/3", "2/3", 0]], "relaxed_in": "r²SCAN", "starting_structure": "a calculated one from the Materials Project"}, "ground_state": {"method": "r²SCAN", "program": "dft", "energy_above_hull_meV_per_atom": 11}, "notes_on_the_results": {"notes": ["By their coarse meshes of k-points, the list's energies can be several meV off.", "Spins are opposed in 1/3 of the Mn–Mn pairs at 2.76 Å. The spins form (101) layers 2.1 Å apart, two up and two down.", "This is the lowest state found from 15 collinear starts. The list's distances and energies, per Mn, are from rougher runs with fewer k-points, on the structure relaxed from parallel spins. With the two compared states relaxed and with the full k-points, this state lies 17.5 meV per Mn below parallel spins. The list leaves out further states, from +11.5 up.", "In its magnetic order, a distortion strains the crystal by up to 0.6% and shifts atoms by up to 0.05 Å, which is averaged out in the structure that is given."]}}